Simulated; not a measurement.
{"formula": "Ba4YMg5", "space_group": "P4/mmm", "property": "plasma frequency and Fermi velocity", "method": {"name": "r²SCAN", "program": "The DFT code and BoltzTraP2 26.3.1", "known_error": "In our tests on 28 metals, its plasma frequencies missed the measured ones by 13% in the median and were mostly too high, most of all in the magnets Fe and FeSn, at 1.7 and 2.6 times the measured."}, "notes": ["BoltzTraP2 interpolated the bands from 156 irreducible k-points. The sums over the Fermi surface are at 300 K, without spin–orbit coupling. The plasma frequency is Drude's, unscreened. All electrons are taken to have one mean free path λ, which isn't calculated. Correlations that make electrons heavier are left out.", "These are the figures of the magnetic order that is given, and can change much with that order."], "caution": "The crystal's structure or ground state is in some doubt; see the notes after the results.", "values": {"plasma_frequency_eV": 3.19, "rms_fermi_velocity_1e5_m_per_s": 4.36, "resistivity_times_mean_free_path_1e-16_ohm_m2": 22.4, "lowest_plasma_frequency_eV": 2.6, "highest_plasma_frequency_eV": 3.44, "resistivity_times_mean_free_path_along_best_axis_1e-16_ohm_m2": 18.8, "resistivity_times_mean_free_path_along_worst_axis_1e-16_ohm_m2": 36.2, "spin_polarisation_of_current_percent": -2}, "structure": {"cell": {"a": 4.176, "c": 22.024}, "sites": [["Ba", "2g", 0, 0, 0.1833], ["Ba", "2g", 0, 0, 0.395], ["Y", "1a", 0, 0, 0], ["Mg", "1d", 0.5, 0.5, 0.5], ["Mg", "2h", 0.5, 0.5, 0.074], ["Mg", "2h", 0.5, 0.5, 0.2899]], "relaxed_in": "r²SCAN", "starting_structure": "a calculated one from the Alexandria database"}, "ground_state": {"method": "r²SCAN", "program": "dft", "energy_above_hull_meV_per_atom": 41, "magnetic_order": "ferromagnetic", "kind_of_order_is_decided_in_this_method": false}, "notes_on_the_results": {"notes": ["The plasma frequency is 3.44 eV in the ab plane and 2.60 along c, with a root mean square of 3.19.", "The resistivity times λ is 18.8 × 10⁻¹⁶ Ω m² in the ab plane and 36.2 along c, with a harmonic mean of 22.4.", "The mean plasma frequency is 2.23 eV for the majority spin and 2.27 eV for the minority spin, which add in squares. In these sums the two spins have 0.37 and 0.42 states per eV and atom, with root-mean-square velocities of 4.46 and 4.26 × 10⁵ m/s. With one relaxation time, the current's spin polarisation is 2%, in favour of the minority spin.", "The remaining notes are on the crystal's structure and ground state.", "The magnetic order is undecided, since no order with opposed spins was tried. DFT often gives a metal weak moments that the real one lacks, so this one's may not be real."]}, "run_times": {"this_property": ["r²SCAN single point with band energies, 5 runs (10 atoms, 288 k-points, spin-polarised): from 24 s (bands at 40 k-points) to 64 s (bands at 320 k-points) on 16 vCPUs (AMD EPYC), summing to 3.4 min.", "BoltzTraP2, band interpolation and Boltzmann transport, 3 runs (10 atoms, 22 bands): from 5 s (40 irreducible k-points) to 7 s (156 irreducible k-points) on 4 vCPUs (AMD EPYC), summing to 18 s.", "Together these used 56 vCPU-minutes."]}}